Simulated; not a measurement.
{"formula": "HgAu2Te2", "space_group": "C2/m", "property": "spin–orbit splittings at the band edges", "method": {"name": "r²SCAN with spin–orbit coupling", "program": "dft", "known_error": "In our tests on 11 semiconductors with no atom heavier than tellurium, r²SCAN's split-off energies were typically 5% under the measured ones (in Carrier and Wei, arXiv:cond-mat/0403409), while its gaps are usually too narrow, and its spin splittings have had only one test against measurement (Sakano et al., arXiv:1205.3005)."}, "notes": ["The bands, and so the gap, were made self-consistent with spin–orbit coupling, with no atom moved.", "The crystal has an inversion, which with time reversal keeps every level twofold, so no band's spins are split.", "Coordinates of k are in the reciprocal axes of the conventional cell.", "The remaining notes are on the crystal's structure and ground state.", "Without spin–orbit coupling, a narrow gap in r²SCAN+rVV10 of a compound of Sb, Te, Hg or Tl can be too wide as well as too narrow."], "caution": "The crystal's structure or ground state is in some doubt; see the notes after the results.", "values": {"r²SCAN_gap_without_the_coupling_eV": 0.13, "r²SCAN_gap_with_the_coupling_eV": 0.13, "valence_top_at": "zone-boundary point k = (1, 0, 0)", "conduction_bottom_at": "zone-boundary point k = (0, 0, 0.5)", "valence_spin_splitting_meV": 0, "valence_spin_splitting_coefficient_α_eV_Å": 0, "conduction_spin_splitting_meV": 0, "conduction_spin_splitting_coefficient_α_eV_Å": 0}, "structure": {"cell": {"a": 8.704, "b": 7.736, "c": 4.703, "beta": 114.1}, "sites": [["Hg", "2a", 0, 0, 0], ["Au", "4f", 0.25, 0.25, 0.5], ["Te", "4i", 0.2878, 0, 0.8951]], "relaxed_in": "r²SCAN+rVV10", "starting_structure": "a calculated one from the Alexandria database"}, "ground_state": {"method": "r²SCAN+rVV10", "program": "dft", "energy_above_hull_meV_per_atom": 69, "magnetic_order": "none"}, "notes_on_the_results": {"notes": ["Without the coupling, neither edge is a threefold level that lies clear of the other bands, so no split-off energy is given.", "The remaining notes are on the crystal's structure and ground state.", "The crystal's relaxation moved far from the starting structure.", "The crystal's strongest bonds, judged by their lengths, formed layers before its relaxation, and now form a three-dimensional network."]}, "run_times": {"this_property": ["r²SCAN single point, 2 runs (5 atoms): 6 s (75 k-points) and 12 s (288 k-points) on 4 vCPUs (Intel Xeon).", "r²SCAN single point with band energies, 2 runs (5 atoms, 175 k-points): 18 s (bands at 21 k-points) and 27 s (bands at 249 k-points) on 4 vCPUs (Intel Xeon).", "r²SCAN+SOC single point with band energies (5 atoms, 108 k-points, with a search for the band edges over many further k-points): 12 s on 16 vCPUs (Intel Xeon).", "Together these used 7.4 vCPU-minutes."]}}